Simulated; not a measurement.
{"formula": "C15H15N3OS", "space_group": "P-1", "property": "band gap", "method": {"name": "HSE06, without phonons or spin–orbit coupling, but for the values that name the coupling", "program": "dft", "known_error": ""}, "notes": ["Coordinates of k are in the reciprocal axes of the conventional cell."], "structure": {"cell": {"a": 5.483, "b": 10.448, "c": 12.047, "alpha": 72.72, "beta": 86.05, "gamma": 86.81}, "sites": [["C", "2i", 0.0048, 0.4492, 0.1547], ["C", "2i", 0.0545, 0.6557, 0.2538], ["C", "2i", 0.1332, 0.4345, 0.7064], ["C", "2i", 0.1591, 0.5365, 0.7558], ["C", "2i", 0.1895, 0.5391, 0.1141], ["C", "2i", 0.2192, 0.6456, 0.1602], ["C", "2i", 0.2656, 0.8321, 0.5205], ["C", "2i", 0.2674, 0.9058, 0.599], ["C", "2i", 0.3078, 0.9967, 0.8183], ["C", "2i", 0.3356, 0.1941, 0.3434], ["C", "2i", 0.3383, 0.2667, 0.4232], ["C", "2i", 0.4157, 0.7389, 0.1137], ["C", "2i", 0.4287, 0.2694, 0.9909], ["C", "2i", 0.4625, 0.7463, 0.5085], ["C", "2i", 0.4672, 0.8923, 0.6676], ["H", "2i", 0.0124, 0.6324, 0.8822], ["H", "2i", 0.1096, 0.8412, 0.4679], ["H", "2i", 0.1173, 0.9749, 0.6065], ["H", "2i", 0.2157, 0.8033, 0.2682], ["H", "2i", 0.1804, 0.2033, 0.29], ["H", "2i", 0.1841, 0.3338, 0.4308], ["H", "2i", 0.2271, 0.1045, 0.9308], ["H", "2i", 0.2565, 0.4225, 0.6355], ["H", "2i", 0.306, 0.6056, 0.7242], ["H", "2i", 0.2614, 0.3304, 0.9648], ["H", "2i", 0.3144, 0.5266, 0.0443], ["H", "2i", 0.3465, 0.9977, 0.2505], ["H", "2i", 0.3751, 0.1699, 0.0434], ["H", "2i", 0.4578, 0.6901, 0.4463], ["H", "2i", 0.4749, 0.6886, 0.953], ["O", "2i", 0.0716, 0.751, 0.3067], ["N", "2i", 0.3561, 0.0911, 0.8699], ["N", "2i", 0.4523, 0.8265, 0.1679], ["N", "2i", 0.4833, 0.9722, 0.7428], ["S", "2i", 0.0463, 0.9137, 0.8588]], "relaxed_in": "r²SCAN+rVV10", "starting_structure": "a measured one from the Crystallography Open Database"}, "values": {"band_gap_eV": 3.3, "gap_type": "indirect", "valence_top_at": "Γ", "conduction_bottom_at": "zone-boundary point k = (0.5, 0, 0.5)", "least_direct_gap_eV": 3.38, "least_direct_gap_at": "zone-boundary point k = (0.5, 0, 0.5)", "band_gap_with_spin_orbit_eV": 3.3}, "ground_state": {"method": "r²SCAN+rVV10", "program": "dft", "energy_above_hull_meV_per_atom": 207, "band_gap_eV": 2.58, "magnetic_order": "none"}, "notes_on_the_results": {"notes": ["Spin–orbit coupling doesn't change the gap in r²SCAN on this structure, and so is taken not to change HSE06's."]}, "run_times": {"this_property": ["HSE06 single point with band energies (70 atoms, 20 k-points, bands at 6 k-points): 47 s on 32 vCPUs (Intel Xeon).", "r²SCAN single point, 2 runs (70 atoms): 9 s (16 k-points) and 37 s (63 k-points) on 16 vCPUs (Intel Xeon).", "r²SCAN single point with band energies, 2 runs (70 atoms, 16 k-points): 13 s (bands at 52 k-points) and 44 s (bands at 86 k-points) on 16 vCPUs.", "r²SCAN+SOC single point with band energies (70 atoms, 16 k-points, with a search for the band edges over many further k-points): 23 s on 16 vCPUs (Intel Xeon).", "Together these used 59 vCPU-minutes.", "Of these, the runs added for a study of the band edges with spin–orbit coupling (methods run: r²SCAN, r²SCAN+SOC) used 34 vCPU-minutes.", "A calculation may also rest on runs that weren't added for it."]}}